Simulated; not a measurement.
{"what": "the Ta 4f XPS line, atom by atom", "series": ["the Ta 4f line in this stack, by the atom's bonds and depth, with typical atoms of the commonest and the most unlike bondings", "the Ta 4f line of Ta in each bonding at an interface, from that of the TaN electrode there, by the stack"], "stack": "amorphous Al₂O₃ between TaN(001) electrodes", "model": "The clean cell has 315 atoms and an area of 126 Å², with sides of 11.2 and 11.2 Å. It repeats the electrode and the oxide with no vacuum, so it's a shorted capacitor with two interfaces, whose outer planes of metal are 17.7 Å apart. The electrode is 5 atomic planes of stoichiometric rock-salt TaN(001). It has r²SCAN's lattice. The oxide has its exact formula, with no further oxygen for the electrode. So thin a glass lies partly in layers along the electrodes. The learned potential PET-MAD melted the oxide and cooled it over 19 ps to its bulk's density, with springs that kept the electrode whole and the layers from mixing. r²SCAN took one of 2 such stacks, in which less space charge was frozen than in the lowest, tried 14 local disturbances on it (none of the last round lowered it by over 0.06 eV), and relaxed its atoms and period. It is one model, and a real interface has many structures. A barrier comes from a straight line through the oxide's inner potentials, extended towards the metal, though in a glass they can bend. ", "method": "XPS binding energies by ΔSCF in VASP 6.6.1, with plane waves to 420 eV and PAW potentials, in the meta-GGA r²SCAN, the meta-GGA LAK and the GGA PBEsol, each self-consistent. A binding energy is the total energy with one core electron taken from one atom, less the ground state's, with the atoms held. The valence electrons relax about the hole. The hole is spherical and has no spin, and the other core electrons are frozen, so there are no multiplets, spin–orbit splittings, satellites or widths. The structures were relaxed beforehand in our DFT code's r²SCAN. The runs have the one k-point (¼, ¼, 0), 0.2 eV of Gaussian smearing and no spin. The electron goes to the Fermi level, so the cell stays neutral. The hole's periodic images are removed by this study's own model of a Gaussian charge between grounded plates, with the oxide's calculated optical permittivity. The metal's electrons screen the hole, partly on its own atom, whose gain is counted in the bands within about 1 eV of the Fermi level. Holes are made only in the metal and within about 5.5 Å of it, since in so small a cell a further one and its images can pull the oxide's conduction band down to the Fermi level. The PAW files are Al_GW, N, O and Ta_sv_GW. Where mixing didn't settle, a run went on by direct minimisation, and any error from FEXCP is that first try's.", "known_errors": "Against measurements, this study's HSE06 values (r²SCAN's at metals) were off on average by 0.32 eV (28.4%) in 55 shifts of atoms at interfaces or defects (with the right sign in 50 of the 51 of 0.3 eV or more), 0.33 eV (12.1%) in 16 shifts between layers (with the right sign in 16 of the 16 of 0.3 eV or more) and 0.42 eV (42% of a typical shift of 1 eV) in 38 lines counted from another element's or from a metal's Fermi level. Our marks are 25% with nine right signs in ten for each of the first two groups, and 0.5 eV for the third. By those, the first misses. Without GeO₂'s values, whose miss led us to change Ge's PAW file, the first group was 0.29 eV (26.6%) off, and the first misses. 49 more measured values have no calculated one. A measured peak's assignment to a bonding is itself often inferred, and some were measured on another shell, as Ga's and Ge's 3d. As a test of the frozen core, HSE06's shifts between gas molecules were set against all-electron ΔSCF in PySCF: Ta 4f was, in one shift, 0.02 eV (1%) too small. The oxide's binding energies include this model's interface dipole, and are probably too high: against 18 measurements, such stacks' barriers for electrons in our DFT code's HSE06 were 0.8 eV off on average (25%) with oxidised interfaces and 1.3 eV (42%) with stoichiometric ones, mostly too low. In r²SCAN, in two stacks on Ru, a 4 × 4 mesh of k-points lowered the metal's line by 0.12 to 0.13 eV, which can be most of a metal atom's shift, and six of the oxide's by up to 0.06 eV (6% of a shift of 1 eV). In four stacks, twice the area moved eight of the oxide's lines by −0.07 to +0.12 eV. It raised most those whose hole draws part of an electron into the oxide, as happens where the barrier is low. ", "conventions": "A shift is positive where the binding energy is higher, and counts from a layer's mean line in the clean stack: Ta 4f from that of the electrode. A mean line is that of the layer's regular inner atoms, with their mean initial state and the mean screening of up to three of them. In the oxide they are those 3 to 5.5 Å from the metal, which screens them more than it would a thick film, and so unevenly that this zero is uncertain by a few tenths of an eV. A shift's initial-state part is that of the core's Kohn–Sham level in the ground state, and its final-state part is the rest, which comes from how the hole is screened. Each binding energy is calculated as a difference from the same line in a gas. A shift uses no measured value. Bader charges are our DFT code's, in r²SCAN, without the hole. Atoms keep their numbers in the clean stack. A depth counts from the plane that divides two layers, which an interface's own atoms can lie on either side of.", "mean_lines": [{"line": "Ta 4f", "layer": "electrode", "inner_atoms": 13, "of_which_a_hole_counts_in_the_mean": 1, "shift_eV": "the zero", "Ta 4f binding energy from the Fermi level, less that of gaseous TaF₅ from the vacuum, eV": {"r²SCAN": -11.77, "LAK": -11.68, "PBEsol": -11.34}, "standard_deviation_of_their_initial_state_shifts_in_PBEsol_eV": 0.25}], "atoms_with_a_hole": [{"atom": "Ta73", "place": "4.4 Å into the electrode from the electrode's outer plane at interface 1", "bonds_angstrom": {"N91": 2.129, "N69": 2.135, "N39": 2.168, "N61": 2.208, "N62": 2.274, "N70": 2.3}, "bader_charge": 1.96, "Ta 4f shift, eV": {"r²SCAN": -0.04, "LAK": -0.03, "PBEsol": -0.02}, "parts_of_PBEsol's_shift_eV": {"initial_state": -0.02, "final_state": 0.0}, "Ta 4f binding energy from the Fermi level, less that of gaseous TaF₅ from the vacuum, eV": {"r²SCAN": -11.81, "LAK": -11.71, "PBEsol": -11.36}}, {"atom": "Ta100", "place": "2.0 Å into the electrode from the electrode's outer plane at interface 1", "bonds_angstrom": {"N80": 2.15, "N90": 2.171, "N89": 2.251, "N98": 2.252, "N120": 2.256, "N68": 2.289}, "bader_charge": 1.61, "Ta 4f shift, eV": {"r²SCAN": -0.36, "LAK": -0.37, "PBEsol": -0.32}, "parts_of_PBEsol's_shift_eV": {"initial_state": -0.48, "final_state": 0.16}, "Ta 4f binding energy from the Fermi level, less that of gaseous TaF₅ from the vacuum, eV": {"r²SCAN": -12.13, "LAK": -12.05, "PBEsol": -11.66}}, {"atom": "Ta110", "place": "in the electrode's outer plane at interface 1", "bonds_angstrom": {"O241": 2.153, "N108": 2.231, "N120": 2.24, "N105": 2.289, "N107": 2.294, "N80": 2.821}, "bader_charge": 1.68, "Ta 4f shift, eV": {"r²SCAN": -0.02, "LAK": -0.03, "PBEsol": -0.01}, "parts_of_PBEsol's_shift_eV": {"initial_state": -0.05, "final_state": 0.04}, "Ta 4f binding energy from the Fermi level, less that of gaseous TaF₅ from the vacuum, eV": {"r²SCAN": -11.79, "LAK": -11.71, "PBEsol": -11.35}}, {"atom": "Ta6", "place": "in the electrode's outer plane at interface 2", "bonds_angstrom": {"O245": 1.9, "N28": 2.113, "N3": 2.118, "N4": 2.137, "N16": 2.204, "N1": 2.288}, "bader_charge": 2.49, "Ta 4f shift, eV": {"r²SCAN": 0.81, "LAK": 0.87, "PBEsol": 0.65}, "parts_of_PBEsol's_shift_eV": {"initial_state": 0.44, "final_state": 0.21}, "Ta 4f binding energy from the Fermi level, less that of gaseous TaF₅ from the vacuum, eV": {"r²SCAN": -10.96, "LAK": -10.81, "PBEsol": -10.69}}, {"atom": "Ta13", "place": "in the electrode's outer plane at interface 2", "bonds_angstrom": {"N9": 2.181, "N3": 2.187, "N2": 2.218, "N8": 2.281, "N31": 2.296, "O155": 2.407, "Ta34": 2.81}, "bader_charge": 1.83, "Ta 4f shift, eV": {"r²SCAN": -0.05, "LAK": -0.06, "PBEsol": -0.02}, "parts_of_PBEsol's_shift_eV": {"initial_state": -0.03, "final_state": 0.01}, "Ta 4f binding energy from the Fermi level, less that of gaseous TaF₅ from the vacuum, eV": {"r²SCAN": -11.82, "LAK": -11.74, "PBEsol": -11.36}}, {"atom": "Ta21", "place": "in the electrode's outer plane at interface 2", "bonds_angstrom": {"N10": 2.151, "N17": 2.198, "N9": 2.202, "N18": 2.293, "N39": 2.297, "Al315": 2.707}, "bader_charge": 1.55, "Ta 4f shift, eV": {"r²SCAN": -0.26, "LAK": -0.25, "PBEsol": -0.24}, "parts_of_PBEsol's_shift_eV": {"initial_state": -0.29, "final_state": 0.05}, "Ta 4f binding energy from the Fermi level, less that of gaseous TaF₅ from the vacuum, eV": {"r²SCAN": -12.03, "LAK": -11.93, "PBEsol": -11.58}}, {"atom": "Ta36", "place": "2.2 Å into the electrode from the electrode's outer plane at interface 2", "bonds_angstrom": {"N32": 2.238, "N28": 2.248, "N46": 2.248, "N4": 2.25, "N33": 2.252, "N56": 2.301, "Ta58": 2.786}, "bader_charge": 1.58, "Ta 4f shift, eV": {"r²SCAN": -0.34, "LAK": -0.35, "PBEsol": -0.25}, "parts_of_PBEsol's_shift_eV": {"initial_state": -0.34, "final_state": 0.09}, "Ta 4f binding energy from the Fermi level, less that of gaseous TaF₅ from the vacuum, eV": {"r²SCAN": -12.11, "LAK": -12.04, "PBEsol": -11.59}}, {"atom": "Ta41", "place": "2.4 Å into the electrode from the electrode's outer plane at interface 2", "bonds_angstrom": {"N37": 2.176, "N30": 2.18, "N59": 2.351, "N47": 2.627, "N51": 2.724, "Ta25": 2.983}, "bader_charge": 1.12, "Ta 4f shift, eV": {"r²SCAN": -0.71, "LAK": -0.71, "PBEsol": -0.67}, "parts_of_PBEsol's_shift_eV": {"initial_state": -0.79, "final_state": 0.12}, "Ta 4f binding energy from the Fermi level, less that of gaseous TaF₅ from the vacuum, eV": {"r²SCAN": -12.48, "LAK": -12.39, "PBEsol": -12.01}}, {"atom": "Ta58", "place": "4.2 Å into the electrode from the electrode's outer plane at interface 2", "bonds_angstrom": {"N80": 2.049, "N28": 2.199, "N68": 2.207, "N56": 2.23, "N53": 2.239, "N55": 2.291, "Ta48": 2.736, "Ta36": 2.786}, "bader_charge": 1.77, "Ta 4f shift, eV": {"r²SCAN": -0.47, "LAK": -0.47, "PBEsol": -0.44}, "parts_of_PBEsol's_shift_eV": {"initial_state": -0.53, "final_state": 0.09}, "Ta 4f binding energy from the Fermi level, less that of gaseous TaF₅ from the vacuum, eV": {"r²SCAN": -12.24, "LAK": -12.15, "PBEsol": -11.78}}], "agreement_of_the_functionals_on_those_shifts": {"margin": 0.1, "all methods": {"on_each_atom's_sign": {"agree": 6, "disagree": 0, "too_close_to_tell": 3}, "on_each_pair's_order": {"agree": 29, "disagree": 0, "too_close_to_tell": 7}}, "LAK against r²SCAN": {"on_each_atom's_sign": {"agree": 6, "disagree": 0, "too_close_to_tell": 3}, "on_each_pair's_order": {"agree": 29, "disagree": 0, "too_close_to_tell": 7}, "mean_difference": 0.00444, "mean_absolute_difference_as_percent_of_the_mean_size": 3.9, "mean_absolute_difference_in_changes_between_atoms_as_percent_of_their_mean_size": 4.7}, "PBEsol against r²SCAN": {"on_each_atom's_sign": {"agree": 6, "disagree": 0, "too_close_to_tell": 3}, "on_each_pair's_order": {"agree": 30, "disagree": 0, "too_close_to_tell": 6}, "mean_difference": 0.0133, "mean_absolute_difference_as_percent_of_the_mean_size": 14.4, "mean_absolute_difference_in_changes_between_atoms_as_percent_of_their_mean_size": 13.6}}, "PBEsol's initial-state shifts of all the Ta atoms, with no hole": [{"layer": "electrode", "bonded_to": "five N and one Al", "atoms": 1, "mean_eV": -0.29}, {"layer": "electrode", "bonded_to": "five N", "atoms": 1, "mean_eV": -0.47}, {"layer": "electrode", "bonded_to": "six N", "atoms": 25, "mean_eV": -0.08, "range_eV": [-0.48, 0.33]}, {"layer": "electrode", "bonded_to": "six N and one Ta", "atoms": 9, "mean_eV": -0.35, "range_eV": [-0.54, -0.22]}, {"layer": "electrode", "bonded_to": "six N and two Ta", "atoms": 3, "mean_eV": -0.39, "range_eV": [-0.53, -0.3]}, {"layer": "electrode", "bonded_to": "five N and one O", "atoms": 19, "mean_eV": 0.08, "range_eV": [-0.16, 0.44]}, {"layer": "electrode", "bonded_to": "five N, one O and one Ta", "atoms": 5, "mean_eV": -0.06, "range_eV": [-0.15, -0.03]}, {"layer": "electrode", "bonded_to": "five N and one Ta", "atoms": 2, "mean_eV": -0.51, "range_eV": [-0.79, -0.22]}], "median minutes for one hole on 32 CPUs, with each functional starting from the last one's orbitals": {"PBEsol": 11.5, "r²SCAN": 20.6, "LAK": 14.6}, "run_times": ["single points of the ground state in VASP, in PBEsol, then r²SCAN, then LAK (315 atoms): 4,841 s on 32 vCPUs (AMD EPYC).", "single points with a core hole in VASP, in PBEsol, then r²SCAN, then LAK, 9 runs (315 atoms): 1,247 to 26,016 s each on 32 vCPUs (AMD EPYC, Intel Xeon)."]}